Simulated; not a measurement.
{"material": "amorphous SiO₂/largely crystalline HfO₂ with an oxide layer of 50% Al and 50% Lu", "family": "dipole layers between amorphous silica and largely crystalline hafnia", "design": {"dopant": "Al", "codopant": "Lu", "share": 50}, "added_cations_1e14_per_cm2": {"Al": 3.63, "Lu": 3.63}, "method": "Learned potentials made this structure. NEP89 quenched the two films, and PET-MAD relaxed them, and then, with every mass set to 25 u, melted the middle of the stack at 5000 K, held it at 3200 K for 4.5 ps, cooled it to 1400 K in 9 ps and then to 100 K, and relaxed it. r²SCAN at 500 eV (PAW, Γ point, dipole correction) then relaxed it for up to 12 steps, towards 0.12 eV/Å. Atoms tagged 0 stayed where the potentials put them, and those tagged 2 moved as one body. The undoped stacks' and crystalline oxides' values were calculated beforehand in the DFT code, with the same PAW files. A threshold shift is the vacuum step of a blank, which is the same stack with a layer of HfO₂, less this stack's.", "check_against_measurements": "This method missed its check: for six elements, differences between mean shifts were 0.32 V off, where 0.25 was allowed and predicting no change gives 0.44. That supports a large change's direction, and not its size. The other quantities are unchecked. Measured with Al alone, in other stacks: +40 mV for each 10¹⁴/cm² (Suarez-Segovia et al., IEEE Electron Device Letters), and +0.12 V for 0.56 nm of its oxide (Zheng et al., IEEE Transactions on Electron Devices, 2022). No measured shift was compared for Lu.", "limits": "There is no silicon channel, gate metal or fixed charge, and the layer was put at the interface by hand. The potentials have no explicit long-range electrostatics. PET-MAD's energies favour large dipoles more than r²SCAN's do, so it probably exaggerates differences between layers. The slab's free faces can set its gap. The melt's height is fixed by an assumed volume for each oxide, which the added thickness mostly repeats.", "note": "This is one small glass. Its step scatters from glass to glass by 0.6 to 1.2 V, depending on the layer, so only the mean of many is a prediction. A state's shares are as the DFT code divides it among the atoms, and another division would give other shares.", "zero_of_the_shifts": "The blank only adds HfO₂ to HfO₂, which should shift nothing, yet its vacuum step lies 0.26 ± 0.05 V from that of the stack with no layer, for an unknown cause. So the zero of these shifts is unsure by about that much, and those from the blank were mostly more negative than the measured ones. This layer's mean shift is negative from the blank and positive from the stack with no layer, so the calculation doesn't show which way it moves a threshold.", "threshold_shift_of_all_cells_V": {"mean": -0.135, "standard_error": 0.084, "cells": 128, "mean_from_the_stack_with_no_layer": 0.13}, "r2SCAN": {"vacuum_step_hafnia_less_silica_eV": 1.221, "slab_gap_eV": 2.785, "highest_filled_state_shares": {"O": 0.96, "Si": 0.0, "Hf": 0.04, "Al": 0.0, "Lu": 0.0}, "lowest_empty_state_shares": {"O": 0.68, "Si": 0.21, "Hf": 0.02, "Al": 0.03, "Lu": 0.06}, "threshold_shift_V": -2.809, "largest_force_left_eV_per_angstrom": 0.097, "dopants": {"Al": {"effective_coordination_number": 3.88, "oxygen_bond_angstrom": 1.769, "share_of_its_oxygens_on_Si": 0.31, "share_of_its_oxygens_on_Hf": 0.56}, "Lu": {"effective_coordination_number": 5.66, "oxygen_bond_angstrom": 2.211, "share_of_its_oxygens_on_Si": 0.38, "share_of_its_oxygens_on_Hf": 0.57}}, "Si_O_Si_bridges": 43, "oxygens_on_one_Si": 10, "O_O_bonds": 0}, "structure_from_the_learned_potentials": {"cell_angstrom": [10.5, 10.5, 29.0], "elements": "O Si O O Si O O O O O O O Si Si O O Si Si O O Si O O O O O O Si Si O Si Si O Si Si Si O Si O O O Si Si O O O O O Si Si O O Si Si O O O O O O Si O O O O Si O O O O Si O O O O Hf O O Hf O O O O O O O Hf O O O O O O Hf O O O O Hf O O O Hf Hf O O Hf Hf O O O O O O O O Hf O Hf O Hf Hf O Hf O Hf O Hf O Hf Hf O Hf O O Hf O Hf Hf O O Hf O Hf O Al O O O Lu Lu O Lu Al O O Al Lu O O Al O O O", "tags": "11101010001001110000010010011111101100010101111100010010000101001011001012222211221111222121212211221211112221111112122212222121211121212221121111111111111111111111", "positions_angstrom": [[1.775, 2.732, 9.659], [1.782, 5.384, 11.652], [8.647, 0.205, 12.085], [10.174, 3.996, 5.338], [4.647, 2.234, 11.326], [6.128, 1.006, 5.816], [5.774, 1.53, 10.403], [4.032, 7.667, 8.44], [0.287, 7.834, 7.654], [8.171, 8.088, 8.004], [3.674, 1.031, 11.783], [9.475, 1.37, 5.73], [5.433, 10.312, 6.711], [2.9, 3.917, 9.472], [9.968, 8.374, 9.981], [10.364, 1.63, 11.158], [9.619, 8.668, 8.404], [2.504, 10.096, 6.972], [2.319, 4.42, 5.717], [2.261, 8.677, 6.17], [0.765, 8.012, 6.11], [6.736, 7.004, 10.03], [1.303, 0.606, 6.599], [10.314, 9.224, 5.499], [0.673, 9.281, 12.074], [5.412, 8.695, 6.393], [7.575, 3.194, 5.64], [3.619, 4.465, 15.799], [4.252, 10.0, 12.118], [2.212, 5.238, 10.104], [6.987, 6.634, 11.602], [8.555, 1.596, 11.228], [10.008, 3.99, 9.931], [4.936, 7.294, 7.136], [4.591, 4.699, 12.914], [0.558, 3.035, 10.666], [6.409, 2.52, 7.943], [6.594, 1.3, 9.004], [6.242, 6.45, 7.583], [4.103, 3.423, 10.379], [8.523, 5.543, 8.562], [0.709, 8.084, 11.028], [10.264, 0.127, 6.383], [8.087, 1.306, 9.697], [0.9, 3.985, 11.99], [0.735, 6.61, 11.847], [8.241, 2.894, 12.058], [3.114, 5.275, 12.54], [9.132, 2.937, 6.047], [0.816, 5.0, 5.971], [6.099, 10.469, 8.194], [2.114, 7.958, 10.254], [6.217, 2.586, 6.317], [9.75, 4.507, 8.436], [2.698, 5.65, 16.466], [9.269, 3.171, 7.651], [0.504, 5.069, 7.569], [4.152, 6.164, 6.259], [0.719, 6.55, 5.406], [4.319, 9.288, 10.623], [3.755, 4.588, 6.49], [4.637, 4.945, 14.546], [2.544, 9.824, 8.564], [3.454, 4.271, 8.053], [5.768, 5.661, 12.353], [7.463, 6.754, 8.575], [4.971, 3.146, 12.644], [8.346, 5.854, 11.626], [3.888, 0.28, 6.57], [4.923, 3.544, 5.991], [3.313, 8.7, 9.479], [9.679, 10.195, 7.846], [2.604, 9.441, 15.692], [2.752, 2.412, 21.642], [0.026, 2.404, 21.836], [4.156, 7.654, 22.132], [2.784, 0.655, 23.593], [8.036, 0.656, 23.593], [10.344, 7.891, 18.287], [4.514, 3.912, 17.032], [0.02, 5.9, 21.841], [8.03, 4.155, 23.607], [3.712, 4.052, 19.954], [5.324, 0.315, 16.211], [1.186, 1.2, 19.73], [6.854, 4.253, 18.925], [9.403, 4.151, 22.132], [2.78, 4.152, 23.602], [0.345, 0.649, 23.651], [9.3, 8.569, 14.712], [2.744, 5.898, 21.644], [9.005, 6.642, 17.429], [7.993, 5.898, 21.646], [2.708, 5.229, 18.668], [8.003, 2.414, 21.646], [0.027, 9.399, 21.833], [0.739, 1.356, 16.551], [4.411, 6.198, 18.391], [1.494, 2.403, 23.224], [8.033, 7.652, 23.597], [0.589, 7.511, 16.189], [5.592, 7.658, 23.662], [5.752, 7.707, 17.645], [9.618, 1.983, 15.438], [1.831, 3.486, 18.107], [9.198, 9.706, 17.342], [4.156, 4.155, 22.131], [6.745, 2.406, 23.229], [5.273, 9.403, 21.84], [9.171, 4.094, 19.94], [9.055, 0.855, 19.884], [2.696, 3.236, 15.33], [9.434, 7.46, 19.964], [4.17, 0.806, 20.032], [6.388, 5.983, 16.687], [0.342, 7.652, 23.656], [8.168, 5.896, 19.477], [5.596, 0.655, 23.654], [9.408, 7.65, 22.129], [5.589, 4.155, 23.66], [7.416, 0.311, 16.992], [4.162, 0.657, 22.128], [2.781, 7.651, 23.599], [6.74, 5.904, 23.232], [5.277, 2.407, 21.839], [7.92, 2.511, 19.498], [5.269, 5.906, 21.845], [10.413, 0.632, 18.424], [2.75, 9.402, 21.643], [2.635, 7.782, 16.868], [4.518, 9.459, 14.913], [8.864, 1.918, 17.478], [1.493, 9.399, 23.224], [3.994, 8.789, 18.073], [8.002, 9.402, 21.644], [2.801, 2.22, 19.597], [0.339, 4.15, 23.658], [9.413, 0.651, 22.126], [6.743, 9.403, 23.226], [4.352, 7.58, 15.729], [6.518, 9.459, 18.176], [1.489, 5.899, 23.228], [6.622, 7.007, 19.263], [4.766, 0.174, 18.251], [9.859, 3.682, 14.75], [9.377, 7.021, 15.635], [3.375, 9.197, 13.182], [6.529, 8.626, 15.397], [8.429, 5.977, 14.568], [7.639, 9.552, 13.732], [9.207, 4.614, 12.995], [0.105, 0.747, 14.074], [0.472, 9.642, 15.599], [10.413, 0.244, 12.447], [7.981, 0.838, 15.101], [6.894, 7.81, 12.698], [5.639, 4.92, 17.89], [6.366, 6.577, 14.659], [1.592, 6.883, 18.62], [3.256, 1.381, 17.699], [2.194, 2.363, 16.74], [1.078, 9.461, 17.931], [6.469, 1.478, 18.424], [5.579, 10.221, 13.089]]}, "structure_after_r2SCAN": {"cell_angstrom": [10.5, 10.5, 29.0], "elements": "O Si O O Si O O O O O O O Si Si O O Si Si O O Si O O O O O O Si Si O Si Si O Si Si Si O Si O O O Si Si O O O O O Si Si O O Si Si O O O O O O Si O O O O Si O O O O Si O O O O Hf O O Hf O O O O O O O Hf O O O O O O Hf O O O O Hf O O O Hf Hf O O Hf Hf O O O O O O O O Hf O Hf O Hf Hf O Hf O Hf O Hf O Hf Hf O Hf O O Hf O Hf Hf O O Hf O Hf O Al O O O Lu Lu O Lu Al O O Al Lu O O Al O O O", "tags": "11101010001001110000010010011111101100010101111100010010000101001011001012222211221111222121212211221211112221111112122212222121211121212221121111111111111111111111", "positions_angstrom": [[1.769, 2.716, 9.608], [1.787, 5.359, 11.629], [8.665, 0.158, 11.997], [10.174, 3.996, 5.338], [4.626, 2.2, 11.299], [6.128, 1.006, 5.816], [5.779, 1.522, 10.39], [4.032, 7.667, 8.44], [0.287, 7.834, 7.654], [8.171, 8.088, 8.004], [3.631, 1.002, 11.701], [9.475, 1.37, 5.73], [5.433, 10.312, 6.711], [2.89, 3.903, 9.462], [9.969, 8.347, 9.971], [10.376, 1.601, 11.101], [9.619, 8.668, 8.404], [2.504, 10.096, 6.972], [2.319, 4.42, 5.717], [2.261, 8.677, 6.17], [0.765, 8.012, 6.11], [6.71, 7.007, 9.998], [1.303, 0.606, 6.599], [10.314, 9.224, 5.499], [0.715, 9.274, 12.02], [5.412, 8.695, 6.393], [7.575, 3.194, 5.64], [3.612, 4.358, 15.708], [4.255, 9.988, 12.051], [2.198, 5.226, 10.076], [6.971, 6.591, 11.557], [8.577, 1.562, 11.177], [10.026, 3.986, 9.92], [4.936, 7.294, 7.136], [4.595, 4.649, 12.865], [0.567, 3.009, 10.639], [6.409, 2.52, 7.943], [6.594, 1.3, 9.004], [6.242, 6.45, 7.583], [4.095, 3.399, 10.356], [8.523, 5.543, 8.562], [0.72, 8.056, 11.01], [10.264, 0.127, 6.383], [8.098, 1.29, 9.645], [0.924, 3.948, 11.961], [0.74, 6.582, 11.83], [8.261, 2.863, 11.994], [3.125, 5.249, 12.495], [9.132, 2.937, 6.047], [0.816, 5.0, 5.971], [6.099, 10.469, 8.194], [2.116, 7.923, 10.221], [6.217, 2.586, 6.317], [9.75, 4.507, 8.436], [2.693, 5.545, 16.348], [9.269, 3.171, 7.651], [0.504, 5.069, 7.569], [4.152, 6.164, 6.259], [0.719, 6.55, 5.406], [4.344, 9.286, 10.556], [3.755, 4.588, 6.49], [4.646, 4.877, 14.48], [2.544, 9.824, 8.564], [3.454, 4.271, 8.053], [5.76, 5.601, 12.272], [7.463, 6.754, 8.575], [4.96, 3.091, 12.615], [8.326, 5.8, 11.527], [3.888, 0.28, 6.57], [4.923, 3.544, 5.991], [3.306, 8.691, 9.468], [9.679, 10.195, 7.846], [2.601, 9.35, 15.579], [2.695, 2.271, 21.512], [-0.031, 2.262, 21.706], [4.099, 7.512, 22.002], [2.727, 0.514, 23.463], [7.979, 0.514, 23.463], [10.322, 7.795, 18.16], [4.539, 3.788, 16.896], [-0.037, 5.759, 21.711], [7.973, 4.013, 23.477], [3.719, 3.928, 19.83], [5.297, 0.236, 16.087], [1.115, 1.184, 19.581], [6.838, 4.138, 18.793], [9.346, 4.009, 22.002], [2.723, 4.011, 23.472], [0.288, 0.507, 23.521], [9.334, 8.534, 14.53], [2.686, 5.756, 21.515], [8.979, 6.604, 17.253], [7.936, 5.757, 21.516], [2.686, 5.145, 18.623], [7.946, 2.273, 21.516], [-0.031, 9.257, 21.703], [0.702, 1.3, 16.461], [4.38, 6.084, 18.253], [1.436, 2.262, 23.094], [7.976, 7.51, 23.467], [0.594, 7.45, 16.039], [5.534, 7.517, 23.532], [5.753, 7.603, 17.577], [9.567, 1.936, 15.382], [1.841, 3.429, 17.984], [9.173, 9.62, 17.152], [4.099, 4.013, 22.001], [6.688, 2.265, 23.099], [5.215, 9.262, 21.71], [9.138, 3.953, 19.81], [8.983, 0.711, 19.749], [2.685, 3.142, 15.207], [9.428, 7.307, 19.824], [4.11, 0.674, 19.902], [6.375, 5.886, 16.582], [0.284, 7.51, 23.527], [8.152, 5.756, 19.391], [5.539, 0.513, 23.524], [9.351, 7.508, 21.999], [5.532, 4.013, 23.53], [7.376, 0.21, 16.876], [4.105, 0.515, 21.998], [2.724, 7.51, 23.469], [6.683, 5.762, 23.102], [5.22, 2.266, 21.709], [7.863, 2.383, 19.396], [5.212, 5.765, 21.716], [10.364, 0.537, 18.318], [2.693, 9.26, 21.514], [2.634, 7.649, 16.734], [4.496, 9.388, 14.832], [8.812, 1.825, 17.38], [1.435, 9.257, 23.094], [3.987, 8.676, 17.925], [7.945, 9.26, 21.514], [2.774, 2.116, 19.476], [0.281, 4.009, 23.528], [9.356, 0.509, 21.996], [6.686, 9.262, 23.096], [4.362, 7.488, 15.57], [6.493, 9.368, 18.065], [1.432, 5.757, 23.098], [6.601, 6.866, 19.158], [4.724, 0.083, 18.136], [9.804, 3.634, 14.692], [9.38, 7.007, 15.501], [3.377, 9.143, 13.07], [6.552, 8.581, 15.313], [8.422, 5.962, 14.444], [7.635, 9.526, 13.659], [9.213, 4.603, 12.948], [0.086, 0.734, 14.006], [0.477, 9.605, 15.515], [10.417, 0.208, 12.402], [7.946, 0.796, 14.984], [6.87, 7.776, 12.625], [5.623, 4.812, 17.776], [6.337, 6.531, 14.597], [1.576, 6.801, 18.465], [3.23, 1.289, 17.561], [2.162, 2.289, 16.632], [1.036, 9.388, 17.827], [6.414, 1.368, 18.304], [5.58, 10.228, 12.987]]}, "run_times": ["melt and quench of 2 cells with the learned potential PET-MAD, 64 runs (164 atoms): 1,995 to 9,779 s each on 4 vCPUs (AMD EPYC, Intel Xeon).", "r²SCAN relaxation, 128 runs (164 atoms): 112 to 1,323 s each on 16 vCPUs (AMD EPYC, Intel Xeon).", "HSE06 single point, 4 runs (164 atoms): 465 to 847 s each on 16 vCPUs (AMD EPYC, Intel Xeon)."]}